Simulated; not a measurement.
{"formula": "Zr4Ru7As6", "space_group": "Im-3m", "property": "band gap", "method": {"name": "HSE06, without phonons or spin–orbit coupling", "program": "dft", "known_error": "In our tests HSE06 closed several narrow gaps, of up to 0.3 eV, and an optical one of 0.75 eV. A zero can also be false where the real crystal has a lower symmetry."}, "structure": {"cell": {"a": 8.135}, "sites": [["Zr", "8c", 0.25, 0.25, 0.25], ["Ru", "2a", 0, 0, 0], ["Ru", "12d", 0.25, 0, 0.5], ["As", "12e", 0.3147, 0, 0]], "relaxed_in": "r²SCAN", "starting_structure": "a calculated one from the Alexandria database"}, "values": {"band_gap_eV": 0.0}, "ground_state": {"method": "r²SCAN", "program": "dft", "energy_above_hull_meV_per_atom": 0, "band_gap_eV": 0.0, "magnetic_order": "none"}, "run_times": {"this_property": ["HSE06 single point with band energies (17 atoms, 4×4×4 k-mesh, bands at 2 k-points): 41 s on 16 vCPUs (AMD EPYC)."]}}